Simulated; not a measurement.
{"formula": "C6H12Cl4Hg2N4", "space_group": "Fddd", "property": "spin–orbit splittings at the band edges", "method": {"name": "r²SCAN with spin–orbit coupling", "program": "dft", "known_error": "In our tests on 11 semiconductors with no atom heavier than tellurium, r²SCAN's split-off energies were typically 5% under the measured ones (in Carrier and Wei, arXiv:cond-mat/0403409), while its gaps are usually too narrow, and its spin splittings have had only one test against measurement (Sakano et al., arXiv:1205.3005)."}, "notes": ["The bands, and so the gap, were made self-consistent with spin–orbit coupling, with no atom moved.", "The crystal has an inversion, which with time reversal keeps every level twofold, so no band's spins are split.", "Coordinates of k are in the reciprocal axes of the conventional cell.", "The remaining notes are on the crystal's structure and ground state.", "The gap in r²SCAN+rVV10 is typically 20 to 30% too narrow, by our tests."], "structure": {"origin_choice": 2, "cell": {"a": 7.467, "b": 10.718, "c": 31.183}, "sites": [["Hg", "16g", 0.125, 0.125, 0.2913], ["C", "16e", 0.3972, 0.125, 0.125], ["C", "16f", 0.125, 0.4682, 0.125], ["C", "16g", 0.125, 0.125, 0.5705], ["N", "32h", 0.0098, 0.045, 0.6527], ["H", "32h", 0.0634, 0.3164, 0.3954], ["H", "32h", 0.0408, 0.0661, 0.5502], ["H", "32h", 0.0406, 0.3402, 0.6453], ["Cl", "32h", 0.076, 0.2971, 0.0347]], "relaxed_in": "r²SCAN+rVV10", "starting_structure": "a measured one from the Crystallography Open Database"}, "values": {"r²SCAN_gap_without_the_coupling_eV": 2.82, "r²SCAN_gap_with_the_coupling_eV": 2.8, "valence_top_at": "near k = (0.33, 0.5, 0)", "conduction_bottom_at": "Γ", "valence_spin_splitting_meV": 0, "valence_spin_splitting_coefficient_α_eV_Å": 0, "conduction_spin_splitting_meV": 0, "conduction_spin_splitting_coefficient_α_eV_Å": 0}, "ground_state": {"method": "r²SCAN+rVV10", "program": "dft", "energy_above_hull_meV_per_atom": 260, "magnetic_order": "none"}, "notes_on_the_results": {"notes": ["Without the coupling, neither edge is a threefold level that lies clear of the other bands, so no split-off energy is given."]}, "run_times": {"this_property": ["r²SCAN single point (56 atoms, 15 k-points): 18 s on 4 vCPUs (Intel Xeon).", "r²SCAN single point (56 atoms, 64 k-points): 14 s on 16 vCPUs (Intel Xeon).", "r²SCAN single point with band energies, 3 runs (56 atoms, 15 k-points): from 15 s (bands at 15 k-points) to 25 s (bands at 34 k-points) on 16 vCPUs (Intel Xeon), summing to 64 s.", "r²SCAN+SOC single point with band energies (56 atoms, 15 k-points, with a search for the band edges over many further k-points): 41 s on 16 vCPUs (Intel Xeon).", "Together these used 33 vCPU-minutes."]}}